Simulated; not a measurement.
{"formula": "SrCaF4", "space_group": "P4/mmm", "property": "band gap under pressure", "method": {"name": "r²SCAN, from cells of slightly less and more volume with the shape and atoms relaxed, at 0 K", "program": "dft", "known_error": "In our tests of r²SCAN on nine mostly stiff crystals without moments, the gap's dE/d ln V was on average 1.0 eV from the measured one and its dE/dP 7 meV per GPa, though a soft crystal's error per GPa can be many times that."}, "notes": ["The remaining notes are on the crystal's structure and ground state.", "The gap of a halide in r²SCAN is typically 25 to 35% too narrow, by our tests."], "values": {"gap_slope_with_pressure_meV_per_GPa": 59.9, "gap_slope_with_log_volume_eV": -4.85, "least_direct_gap_slope_with_log_volume_eV": -5.01, "hydrostatic_bulk_modulus_GPa": 81.0}, "structure": {"cell": {"a": 3.964, "c": 5.647}, "sites": [["Sr", "1a", 0, 0, 0], ["Ca", "1d", 0.5, 0.5, 0.5], ["F", "4i", 0, 0.5, 0.2626]], "relaxed_in": "r²SCAN", "starting_structure": "a calculated one from the Open Quantum Materials Database"}, "ground_state": {"method": "r²SCAN", "program": "dft", "energy_above_hull_meV_per_atom": 16, "band_gap_eV": 7.6, "magnetic_order": "none"}, "notes_on_the_results": {"notes": ["With 2% less and more volume (steps of 0.02 in ln V), and the shape and atoms relaxed, the pressure changes by +1.69 and −1.55 GPa, which is a bulk modulus of 81.0 GPa. Each 1% of volume changes a by 0.34% and c by 0.31%.", "The r²SCAN gap changes by +97 meV when squeezed and by −97 meV when stretched, so dE/d ln V is −4.85 eV and dE/dP is 59.9 meV per GPa.", "The least direct gap changes by +100 meV when squeezed and by −100 meV when stretched, so its dE/d ln V is −5.01 eV and its dE/dP is 61.9 meV per GPa."]}, "run_times": {"this_property": ["r²SCAN relaxation in a fixed cell, 5 runs (6 atoms, 490 k-points): from 14 s (1 step) to 27 s (3 steps) on 4 vCPUs (Intel Xeon), summing to 94 s.", "r²SCAN single point with band energies, 3 runs (6 atoms, 96 k-points): from 8 s to 13 s (both of those: bands at 44 k-points) on 4 vCPUs (Intel Xeon), summing to 33 s.", "Together these used 8.5 vCPU-minutes."]}}